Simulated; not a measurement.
{"formula": "C9H12N4O2S", "space_group": "C2/m", "property": "refractive index and optical absorption", "method": {"name": "r²SCAN+rVV10 by independent particles, moved to HSE06's gap, without excitons, local fields, phonons or spin–orbit coupling", "program": "dft", "known_error": "In our tests on three crystals of molecules or rare-gas atoms the refractive index was 6 to 9% too high, partly because their relaxed cells are denser than the measured ones."}, "notes": ["Local fields, which are strong in a molecule or a molecular ion, would lower the index most along its bonds, and can halve the birefringence, though they hardly changed a carbonate's.", "The onsets rest on HSE06's gap, which is too narrow in such crystals, and leave out excitons, which lower a real edge and so take back much of that error, or reverse it. In our two tests, that gap lay 0.3 and 0.4 eV above the measured edge of absorption.", "Coordinates of k are in the reciprocal axes of the conventional cell.", "The remaining notes are on the crystal's structure and ground state.", "In a crystal of molecules, the gap in r²SCAN+rVV10 was typically 35 to 45% narrower than by G₀W₀ in our tests."], "structure": {"cell": {"a": 17.511, "b": 6.443, "c": 10.937, "beta": 119.59}, "sites": [["C", "4i", 0.0642, 0, 0.3977], ["C", "4i", 0.0904, 0, 0.945], ["C", "4i", 0.188, 0, 0.0269], ["C", "4i", 0.2088, 0, 0.5853], ["C", "4i", 0.234, 0, 0.1729], ["C", "4i", 0.3181, 0, 0.0273], ["C", "4i", 0.3257, 0, 0.2405], ["C", "4i", 0.3429, 0, 0.8195], ["C", "4i", 0.3814, 0, 0.3962], ["H", "4i", -0.0015, 0, 0.3848], ["H", "4i", 0.063, 0, 1.0153], ["H", "4i", 0.2003, 0, 0.2336], ["H", "4i", 0.2179, 0, 0.7816], ["H", "4i", 0.3431, 0, 0.45], ["H", "4i", 0.4337, 0, 0.0264], ["H", "8j", 0.0667, 0.1367, 0.8771], ["H", "8j", 0.0749, 0.1389, 0.3511], ["H", "8j", 0.0758, 0.3642, 0.5717], ["O", "4i", 0.123, 0, 0.5473], ["O", "4i", 0.2375, 0, 0.5056], ["N", "4i", 0.2307, 0, 0.9529], ["N", "4i", 0.2548, 0, 0.7312], ["N", "4i", 0.3679, 0, 0.1668], ["N", "4i", 0.3671, 0, 0.9589], ["S", "4i", 0.4215, 0, 0.7752]], "relaxed_in": "r²SCAN+rVV10", "starting_structure": "a measured one from the Crystallography Open Database"}, "values": {"refractive_index_at_long_wavelengths": 1.76, "electronic_permittivity": 3.11, "refractive_index_at_589_nm": 1.82, "refractive_index_at_589_nm_by_polarisation": {"along b": 1.53, "at 59° from c": 1.87, "at 30° from a": 2.02}, "birefringence_at_long_wavelengths": 0.416, "birefringence_at_589_nm": 0.487, "abbe_number": 19, "onset_of_direct_absorption_at_1_per_μm_eV": 4.15, "onset_above_band_gap_eV": 0.42, "onset_of_direct_absorption_at_10_per_μm_eV": 4.31, "direct_absorption_at_589_nm_per_μm": 0, "efficiency_of_an_ideal_solar_cell_0.5_μm_thick_by_direct_absorption_percent": 0.0}, "ground_state": {"method": "r²SCAN+rVV10", "program": "dft", "energy_above_hull_meV_per_atom": 173, "magnetic_order": "none"}, "notes_on_the_results": {"notes": ["Every transition is moved up by 0.90 eV, which makes the least direct gap 3.77 eV, as in HSE06. The band gap in HSE06 is 3.74 eV, and without phonons nothing is absorbed between the two.", "The transition across r²SCAN+rVV10's least direct gap, at a point near k = (0, 0.3, 0), is forbidden or nearly so: its Kane energy 2|p|²/m is under 0.01 eV. The first transition at that point whose mean Kane energy is 1 eV or more lies 0.58 eV higher.", "Direct absorption that is under 1 per μm, but can still matter in a thick piece, begins at the least direct gap of 3.77 eV.", "Some polarisation reaches 1 per μm at 4.13 eV, and at 4.69 eV all of them do, a spread of 0.57 eV. The first polarisation lies at 5° from a and the last along b, 90° apart.", "Up to 11 eV, the mean ε₂, smoothed by 0.1 eV, has 5 peaks, of which the lowest in energy and the most prominent are 6.3 at 4.5 eV, 3.1 at 6.7 eV, 1.8 at 8.1 eV and 1.8 at 9.2 eV.", "The remaining notes are on the crystal's structure and ground state.", "Its volume ends 8% smaller than in the measured structure from which it began. The calculation leaves out thermal and zero-point expansion."]}, "run_times": {"this_property": ["HSE06 single point with band energies (56 atoms, 30 k-points, bands at 6 k-points): 33 s on 32 vCPUs (AMD EPYC).", "r²SCAN+rVV10 single point with independent-particle optics (56 atoms, 36 k-points, 218 bands, k·p interpolation between the k-points): 54 s on 16 vCPUs (Intel Xeon).", "r²SCAN+rVV10 single point with independent-particle optics (56 atoms, 36 k-points, 1 k-point for the optics, 78 empty bands): 22 s on 16 vCPUs (AMD EPYC).", "Together these used 38 vCPU-minutes."]}}